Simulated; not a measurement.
{"formula": "Gd4GaSbS9", "space_group": "Aea2", "property": "refractive index and optical absorption", "method": {"name": "r²SCAN by independent particles, moved to HSE06's gap, without excitons, local fields, phonons or spin–orbit coupling", "program": "dft", "known_error": "We have no test on magnets, and in our tests on 54 other crystals with direct gaps over 1.2 eV, it missed the refractive index measured below the gap by 3% on average."}, "notes": ["The onsets share the error of HSE06's gap. In our tests on 150 semiconductors to which it gave 1 to 4 eV, HSE06 missed the measured gap by 0.3 eV on average, and was up to about 1 eV too narrow in ionic ones.", "Coordinates of k are in the reciprocal axes of the conventional cell.", "The remaining notes are on the crystal's structure and ground state.", "The gap in r²SCAN is typically 20 to 30% too narrow, by our tests.", "r²SCAN can choose the wrong magnetic order, or give one to a crystal that really has none."], "caution": "The crystal's structure or ground state is in some doubt; see the notes after the results.", "values": {"refractive_index_at_long_wavelengths": 2.65, "electronic_permittivity": 7.0, "refractive_index_at_589_nm": 2.83, "refractive_index_at_589_nm_by_polarisation": {"along a": 2.91, "along b": 2.83, "along c": 2.75}, "birefringence_at_long_wavelengths": 0.118, "birefringence_at_589_nm": 0.155, "abbe_number": 11, "onset_of_direct_absorption_at_1_per_μm_eV": 3.2, "onset_above_band_gap_eV": 0.09, "onset_of_direct_absorption_at_10_per_μm_eV": 3.39, "direct_absorption_at_589_nm_per_μm": 0, "efficiency_of_an_ideal_solar_cell_0.5_μm_thick_by_direct_absorption_percent": 2.7}, "structure": {"cell": {"a": 13.603, "b": 13.979, "c": 14.227}, "sites": [["Gd", "8b", 0.0995, 0.1719, 0], ["Gd", "8b", 0.1041, 0.1102, 0.4509], ["Gd", "8b", 0.185, 0.1661, 0.718], ["Gd", "8b", 0.1878, 0.3906, 0.4909], ["Ga", "8b", 0.0909, 0.3951, 0.227], ["Sb", "8b", 0.1141, 0.4213, 0.7633], ["S", "4a", 0, 0, 0.0069], ["S", "4a", 0, 0, 0.6359], ["S", "8b", 0.011, 0.1925, 0.8198], ["S", "8b", 0.0697, 0.2536, 0.5747], ["S", "8b", 0.0812, 0.0936, 0.2543], ["S", "8b", 0.0997, 0.4097, 0.935], ["S", "8b", 0.1882, 0.3019, 0.1324], ["S", "8b", 0.1977, 0.4865, 0.3143], ["S", "8b", 0.2451, 0.2326, 0.3861], ["S", "8b", 0.247, 0.0581, 0.0702]], "relaxed_in": "r²SCAN", "starting_structure": "a measured one from the Crystallography Open Database"}, "ground_state": {"method": "r²SCAN", "program": "dft", "energy_above_hull_meV_per_atom": 0, "magnetic_order": "antiferromagnetic", "kind_of_order_is_decided_in_this_method": false}, "notes_on_the_results": {"notes": ["Every transition is moved up by 0.64 eV, which makes the least direct gap 3.18 eV, as in HSE06. The band gap in HSE06 is 3.11 eV, and without phonons nothing is absorbed between the two.", "The transition across r²SCAN's least direct gap, at the zone-boundary point k = (0, 0, 1), is weak: its Kane energy 2|p|²/m is 0.06 eV, as a mean over polarisations (0.00 along a, 0.18 along b and 0.00 along c). The first transition at that point whose mean Kane energy is 1 eV or more lies 0.38 eV higher.", "The polarisations' onsets lie close together: their spread, from where one reaches 1 per μm to where all do, is 0.05 eV.", "Up to 10 eV, the mean ε₂, smoothed by 0.1 eV, has a peak of 9.7 at 4.7 eV.", "Sunlight (AM1.5G) offers 1.3 mA/cm² above the band gap of 3.11 eV, of which a film 500 nm thick on a mirror, with no reflection at its front, absorbs 1.1 by direct transitions. With only the radiative loss of a perfect absorber with that gap, a film's efficiency would be 2.7%.", "In a magnet one shift for all transitions is crude, and those within an ion's own shell, which colour many such crystals, are missing. Local fields, which are strong in a molecule or a molecular ion, would lower the index most along its bonds, and can halve the birefringence. If p, d or f levels of Sb form a band edge, spin–orbit coupling mixes them, which can brighten a weak or forbidden transition, though not one that parity forbids. r²SCAN misplaces the f levels of Gd, so the transitions from or to them are unreliable.", "The remaining notes are on the crystal's structure and ground state.", "The magnetic order is undecided, since the lowest states are too close to rank with confidence."]}, "run_times": {"this_property": ["HSE06 single point with band energies (60 atoms, 4 k-points, bands at 2 k-points, spin-polarised): 5.8 min on 32 vCPUs (Intel Xeon).", "r²SCAN single point with independent-particle optics (60 atoms, 32 k-points, 442 empty bands, k·p interpolation between the k-points, spin-polarised): 76 min on 32 vCPUs (AMD EPYC).", "r²SCAN single point with independent-particle optics (60 atoms, 32 k-points, 1 k-point for the optics, 305 empty bands, spin-polarised): 14 min on 16 vCPUs (AMD EPYC).", "Together these used 47 vCPU-hours."]}}